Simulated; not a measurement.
{"formula": "Tb2Sn2O7", "space_group": "Fd-3m", "property": "Mössbauer parameters", "of": {"nucleus": "119Sn"}, "method": {"name": "r²SCAN", "program": "our DFT code", "known_error": "In our tests its isomer shifts missed 27 measured ones by 0.12 mm/s on average, and its splittings were typically a quarter off, and too large for tin(II)."}, "notes": ["The parameters are for atoms at rest. Velocities are for the γ ray of 23.87 keV. The splitting has the sign of eQVzz, for the excited level's tabulated quadrupole moment Q of −132 mb (Stone, IAEA, INDC(NDS)-0833, 2021).", "The isomer shift is against CaSnO₃ or SnO₂, from the density at the nucleus by a straight line that is fitted to the measured shifts of 27 sites. How well it ranks similar crystals hasn't been tested. Any hyperfine field from the 4f moments of Tb is left out.", "Spin–orbit coupling is left out, which can move the gradients at and beside Sn. In our tests it moved some heavy elements' by next to nothing, and Bi's in Bi₂Se₃ by over half.", "The remaining notes are on the crystal's structure and ground state.", "Tb is calculated as trivalent, with its 4f electrons held in the core, so their moment and levels are left out. Its PAW file is pslibrary's, regenerated with an added f projector that was set by agreement with VASP.", "Tb's filled 4f level can really lie above the anions' bands, and narrow the gap greatly.", "The gap in r²SCAN is usually too narrow, unless a real 4f level lies inside it.", "The ground state's values with spin–orbit coupling are our DFT code's without it, plus the changes that VASP finds in r²SCAN, since our DFT code can't add it with our PAW files that hold 4f electrons in the core."], "structure": {"origin_choice": 2, "cell": {"a": 10.417}, "sites": [["Tb", "16c", 0, 0, 0], ["Sn", "16d", 0.5, 0.5, 0.5], ["O", "8a", 0.125, 0.125, 0.125], ["O", "48f", 0.4128, 0.125, 0.125]], "relaxed_in": "r²SCAN", "starting_structure": "a calculated one from the Materials Project"}, "values": {"sites": {"Sn": {"isomer_shift_mm_per_s": 0.11, "quadrupole_splitting_mm_per_s": -0.77, "Vzz_1e21_V_per_m2": 9.32, "asymmetry": 0, "Vzz_axis": "along ⟨111⟩"}}}, "ground_state": {"method": "r²SCAN", "program": "our DFT code", "energy_above_hull_meV_per_atom": 0, "magnetic_order_without_4f_moments": "none"}, "notes_on_the_results": {"notes": ["By Löwdin's projections, Sn's valence shell holds 0.82 s and 1.48 p electrons, of which the p orbital along the axis of Vzz holds 0.48 electrons, and the two across it 0.50 each on average. These counts move charge from anions to cations, so they compare only between sites with like neighbours, and to about 0.03 electron. In our tests an imbalance of under 0.2 electron followed the gradient poorly. In a few test crystals an s electron was worth about +3.6 mm/s of shift, and a p electron −0.4."]}, "run_times": {"this_property": ["Our DFT code, r²SCAN single point with electric field gradients (22 atoms, 5×5×5 k-mesh): 9 s on 4 vCPUs (AMD EPYC).", "Our DFT code, r²SCAN single point (22 atoms, 5×5×5 k-mesh): 12 s on 4 vCPUs (AMD EPYC).", "Together these used 84 vCPU-seconds."]}}